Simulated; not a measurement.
{"property": "core-level binding energies and their shifts (XPS)", "surface": "bare Cu(111)", "species": "SiMe(OMe)3 (trimethoxy(methyl)silane), adsorbed whole. 2 of its O are each bonded to 1 Cu of the surface.", "structure_from": "r²SCAN+rVV10 in our DFT code relaxed it, after a search with a learned potential. It's the lowest structure found in which the adsorbate stays whole, and its reactions, which may lead lower, weren't searched for. In that functional it lies at -1.02 eV from the clean slab and the free adsorbate.", "series": ["Core levels after adsorption of the methoxysilanes on bare Cu(111), changing the number of methoxy groups", "Core levels after adsorption of SiMe(OMe)3 on the metals, nitrides and oxides that meet in selective deposition, changing the surface"], "slab": "The slab was cut from the bulk crystal, with 4 atomic layers. The lowest 2 are held at the bulk's places. Here its cell has 64 Cu, Si, 4 C, 12 H and 3 O in all, on 0.88 nm², which makes 1.14 of the added species per nm².", "definition": "A binding energy is the energy that takes one electron out of that atom's core shell, with the other electrons relaxed and the nuclei held, as in the main line of an X-ray photoelectron spectrum (XPS). It counts from the Fermi level. For a shift from a gas, the clean face's work function is added. A shift is this line less the other, so that a positive one is a higher binding energy. Its initial-state part is the change in the depth of the shell's Kohn–Sham level without a hole, and its final-state part is the rest, which is negative where the hole is better screened. Satellites, multiplets and vibrations are left out.", "method": "Plane-wave PAW DFT in VASP 6.6.1, in r²SCAN, RPBE and PBEsol, all on that one structure, with a cutoff of 450 eV, real-space projectors, Gaussian smearing of 0.15 eV, a shifted 4×4 mesh, and the Coulomb kernel cut off across the vacuum. The PAW files are Cu, Si_GW, C, H and O. Each energy is the difference of two self-consistent total energies, with and without the hole (ΔSCF). The hole is spherical and has no spin, and the rest of the core is frozen. The runs have no spin. The electron goes to the Fermi level. Our own classical correction, for a charge and its mirror image with the calculated dipole, takes out the repulsion of the hole's periodic images. Charges are Bader's, from critic2, and count the hole's own. They're only a rough guide to a shift, since a hole makes its atom's basin swell, and the border between two atoms of one element moves easily. So a species' gain of Bader electrons overstates what the hole draws from the slab, most of all where its atom is bonded to the surface. A bond here is a distance within about 0.4 Å of the sum of two covalent radii.", "scale": "The calculation gives only differences, so each functional is made to match one measured line of each element, which no shift depends on: Si 2p3/2 at 107.1 eV in SiH4 gas (our estimate from the 107.3 eV that Ozaki et al., 2016 give for Si 2p, which we take for the doublet's centre); O 1s at 539.9 eV in H2O gas (as given by Ozaki et al., 2016); C 1s at 290.84 eV in CH4 gas (as given by Wang and Chong, 2025); Cu 2p3/2 at 932.7 eV from the Fermi level in copper (as given by the X-Ray Data Booklet).", "known_errors": "Our lab check was on faces of metals, clean and with atoms or small molecules. r²SCAN missed 19 measured shifts of the substrate's own top atoms by 0.07 eV on average, or 20% of their mean size (RPBE by 0.06 eV and PBEsol by 0.06 eV), and by 0.1 at most, and had the right sign in 15 of the 15 of 0.2 eV or more. It missed 34 binding energies by 0.20 eV on average, or 0.05% (RPBE by 0.26 eV and PBEsol by 0.27 eV), and by 0.7 at most. In a change of those from one species or surface to another it missed by 0.29 eV, or 23% of the changes' mean size. That met our own marks. It had no case like this one, with such a species on this sort of substrate, so these values' errors may be larger. On the molecules by which we chose the PAW files, r²SCAN's shifts differed on average from those of all-electron PySCF, whose whole core relaxes, by 0.18 eV for Si (7%; 6 molecules; 0.11 eV in the final-state part alone), 0.03 eV for O (2%; 8 molecules; 0.05 eV in the final-state part alone), 0.05 eV for C (1%; 10 molecules; 0.03 eV in the final-state part alone) and 0.09 eV for Cu (16%; 3 molecules; 0.10 eV in the final-state part alone). In tests on Al, Cu or Ru, a line moved by 0.02 eV on average and 0.07 at most with the holes twice as far apart, at the same coverage (6 holes, in PBEsol); by 0.01 eV on average and 0.02 at most with a finer k-mesh (6 holes, in PBEsol); by 0.04 eV on average and 0.14 at most with a cutoff of 600 eV and exact projectors (6 holes, in r²SCAN). At the top of a tall species the holes' distance moved one by 0.11 eV. No thicker slab of a metal was tested. No shift of a surface species from a free molecule was checked against measurements, and such a one also has the error of the face's vacuum level. The lines are for this coverage, and include the field of the species in the other cells. In three PBEsol tests outside metals, a quarter of the coverage moved a line by 0.14 to 0.37 eV, or 14 to 27% of the species' change to the vacuum level. A line also depends on its structure: bonds 0.02 Å shorter moved one molecule's Hf 4f by 0.22 eV.", "substrate": {"about": "Its own lines are of a hole in a supercell of 64 atoms of the bulk crystal, at the slab's calculated lattice. The scales' crystals have lattices of their own, so even a pure metal's line can differ a little from the one that sets its scale.", "binding_energy_eV": {"Cu 2p3/2": {"r²SCAN": 932.8, "RPBE": 932.81, "PBEsol": 932.81}}, "clean_face's_work_function_eV": {"r²SCAN": 4.85, "RPBE": 4.61, "PBEsol": 4.92}, "work_function_with_the_species_in_r²SCAN_eV": 3.47}, "lines": [{"line": "Si 2p3/2", "atom": "Si1", "which_is": "Si in SiMe(OMe)3, bonded to 3 O and C", "atoms_like_it_with_itself": 1, "bond_lengths_ang": {"O": [1.63, 1.65, 1.65], "C": [1.84]}, "height_over_the_clean_face's_outermost_heavy_atom_ang": 3.3, "doubt": "With a hole in every cell the work function is under 2 eV, so the species probably draws too many electrons. In one such test, putting the holes twice as far apart cut those by 30%, and the line by 0.11 eV.", "binding_energy_eV": {"r²SCAN": 102.72, "RPBE": 102.64, "PBEsol": 102.46}, "shifts": [{"from": "free SiMe(OMe)3's Si bonded to 3 O and C", "eV": {"r²SCAN": 0.27, "RPBE": 0.09, "PBEsol": 0.18}, "initial-state_part_in_r²SCAN_eV": 1.95, "final-state_part_in_r²SCAN_eV": -1.68}], "in_r²SCAN": {"bader_charge_without_and_with_the_hole_e": [3.09, 2.97], "species'_gain_of_bader_electrons_with_the_hole": 0.36, "correction_for_the_hole's_images_already_included_eV": -0.15}}, {"line": "O 1s", "atom": "O2", "which_is": "O in SiMe(OMe)3, bonded to C and Si, and to Cu of the surface", "atoms_like_it_with_itself": 2, "bond_lengths_ang": {"C": [1.44], "Si": [1.65], "surface Cu": [2.25]}, "height_over_the_clean_face's_outermost_heavy_atom_ang": 2.3, "doubt": "With a hole in every cell the work function is under 2 eV, so the species probably draws too many electrons. In one such test, putting the holes twice as far apart cut those by 30%, and the line by 0.11 eV.", "binding_energy_eV": {"r²SCAN": 532.94, "RPBE": 532.89, "PBEsol": 532.91}, "shifts": [{"from": "free SiMe(OMe)3's O bonded to C and Si", "eV": {"r²SCAN": -0.08, "RPBE": -0.27, "PBEsol": -0.15}, "initial-state_part_in_r²SCAN_eV": 2.25, "final-state_part_in_r²SCAN_eV": -2.33}], "in_r²SCAN": {"bader_charge_without_and_with_the_hole_e": [-1.38, -0.82], "species'_gain_of_bader_electrons_with_the_hole": 0.34, "correction_for_the_hole's_images_already_included_eV": -0.08}}, {"line": "C 1s", "atom": "C3", "which_is": "C in SiMe(OMe)3, bonded to 3 H and O", "atoms_like_it_with_itself": 3, "bond_lengths_ang": {"H": [1.09, 1.09, 1.09], "O": [1.44]}, "height_over_the_clean_face's_outermost_heavy_atom_ang": 2.9, "binding_energy_eV": {"r²SCAN": 286.73, "RPBE": 286.66, "PBEsol": 286.53}, "shifts": [{"from": "free SiMe(OMe)3's C bonded to 3 H and O", "eV": {"r²SCAN": -0.64, "RPBE": -0.84, "PBEsol": -0.72}, "initial-state_part_in_r²SCAN_eV": 1.62, "final-state_part_in_r²SCAN_eV": -2.26}], "in_r²SCAN": {"bader_charge_without_and_with_the_hole_e": [0.38, -0.64], "species'_gain_of_bader_electrons_with_the_hole": 0.41, "range_of_the_like_atoms'_initial-state_shifts_from_this_one_eV": [-0.18, 0.01], "correction_for_the_hole's_images_already_included_eV": -0.07}}, {"line": "O 1s", "atom": "O4", "which_is": "O in SiMe(OMe)3, bonded to C and Si", "atoms_like_it_with_itself": 1, "bond_lengths_ang": {"C": [1.43], "Si": [1.63]}, "height_over_the_clean_face's_outermost_heavy_atom_ang": 4.5, "doubt": "With a hole in every cell the work function is under 2 eV, so the species probably draws too many electrons. In one such test, putting the holes twice as far apart cut those by 30%, and the line by 0.11 eV. The hole draws much of an electron from the slab, although it lies over 4 Å above the surface. That state may be weak in a spectrum, whose main line would then lie higher.", "binding_energy_eV": {"r²SCAN": 533.3, "RPBE": 533.26, "PBEsol": 533.24}, "shifts": [{"from": "free SiMe(OMe)3's O bonded to C and Si", "eV": {"r²SCAN": 0.31, "RPBE": 0.12, "PBEsol": 0.21}, "initial-state_part_in_r²SCAN_eV": 1.72, "final-state_part_in_r²SCAN_eV": -1.41}], "in_r²SCAN": {"bader_charge_without_and_with_the_hole_e": [-1.38, -0.81], "species'_gain_of_bader_electrons_with_the_hole": 0.43, "correction_for_the_hole's_images_already_included_eV": -0.22}}, {"line": "C 1s", "atom": "C5", "which_is": "C in SiMe(OMe)3, bonded to 3 H and Si", "atoms_like_it_with_itself": 1, "bond_lengths_ang": {"H": [1.09, 1.09, 1.09], "Si": [1.84]}, "height_over_the_clean_face's_outermost_heavy_atom_ang": 4.0, "doubt": "With a hole in every cell the work function is under 2 eV, so the species probably draws too many electrons. In one such test, putting the holes twice as far apart cut those by 30%, and the line by 0.11 eV.", "binding_energy_eV": {"r²SCAN": 285.24, "RPBE": 285.24, "PBEsol": 285.14}, "shifts": [{"from": "free SiMe(OMe)3's C bonded to 3 H and Si", "eV": {"r²SCAN": 0.03, "RPBE": -0.17, "PBEsol": -0.06}, "initial-state_part_in_r²SCAN_eV": 1.56, "final-state_part_in_r²SCAN_eV": -1.53}], "in_r²SCAN": {"bader_charge_without_and_with_the_hole_e": [-0.74, -1.45], "species'_gain_of_bader_electrons_with_the_hole": 0.45, "correction_for_the_hole's_images_already_included_eV": -0.15}}, {"line": "Cu 2p3/2", "atom": "Cu6", "which_is": "surface Cu bonded to 9 Cu, and to O of the species", "atoms_like_it_with_itself": 2, "bond_lengths_ang": {"Cu": "2.52 to 2.56", "species O": [2.25]}, "height_over_the_clean_face's_outermost_heavy_atom_ang": 0.1, "binding_energy_eV": {"r²SCAN": 932.46, "RPBE": 932.47, "PBEsol": 932.46}, "shifts": [{"from": "the substrate's own line", "eV": {"r²SCAN": -0.34, "RPBE": -0.35, "PBEsol": -0.35}, "initial-state_part_in_r²SCAN_eV": -0.41, "final-state_part_in_r²SCAN_eV": 0.07}], "in_r²SCAN": {"bader_charge_without_and_with_the_hole_e": [0.13, 0.62], "correction_for_the_hole's_images_already_included_eV": 0.0}}], "agreement_of_the_functionals": {"shifts_whose_sign_they_agree_on": 3, "shifts_whose_sign_they_disagree_on": 0, "other_shifts_within_0.1_eV_of_zero_in_one_or_more": 3, "their_mean_span": "0.16 eV, or 58% of the shifts' mean size"}, "clean_face's_top_atoms'_binding_energies_in_r²SCAN_eV": ["Cu bonded to 9 Cu, 0.0 Å deep: 932.48", "Cu bonded to 12 Cu, 2.0 Å deep: 932.77"], "structure": {"about": "In Å, with z along the outward normal. The atoms with lines are numbered, and the rest of the species and the slab's nearest atoms follow.", "cell_ang": [[10.07, 0.0, 0.0], [-5.035, 8.721, 0.0], [0.0, 0.0, 22.0]], "atoms": ["Si1 0.00 0.00 0.00", "O2 -0.95 0.93 -0.98", "C3 -1.66 2.02 -0.36", "O4 -0.90 -0.57 1.24", "C5 1.44 0.92 0.68", "Cu6 0.41 -1.24 -3.23", "H 1.12 1.77 1.28", "H 2.07 0.28 1.30", "H 2.05 1.30 -0.15", "C 1.20 -2.32 -0.37", "O 0.44 -1.26 -0.98", "H 2.27 -2.16 -0.55", "H 0.89 -3.26 -0.84", "H 1.00 -2.37 0.70", "C -2.08 -1.33 0.97", "H -1.84 -2.25 0.41", "H -2.79 -0.76 0.37", "H -2.53 -1.60 1.92", "H -2.65 2.08 -0.82", "H -1.13 2.96 -0.55", "H -1.76 1.86 0.71", "Cu -0.86 0.96 -3.23", "Cu -0.84 -0.50 -5.29", "Cu 1.67 -3.43 -3.34", "Cu 2.94 -1.23 -3.33", "Cu 0.40 -2.67 -5.32", "Cu 1.66 -0.51 -5.32", "Cu 1.68 0.97 -3.33", "Cu -0.87 -3.42 -3.33", "Cu -2.15 -1.24 -3.32", "Cu 2.91 -5.57 -3.34", "Cu 1.63 -7.77 -3.33", "Cu 0.41 3.15 -3.32", "Cu 0.40 -5.59 -3.31", "Cu 0.40 1.67 -5.32", "Cu -0.86 5.31 -3.31"]}, "run_times": ["the ground state of a slab in VASP, in PBEsol and then RPBE and then r²SCAN (84 atoms): 2,372 s on 16 vCPUs (Intel Xeon).", "a core hole of a slab in VASP, in PBEsol and then RPBE and then r²SCAN, 6 runs (84 atoms): 1,686 to 3,589 s each on 16 vCPUs (AMD EPYC, Intel Xeon)."]}